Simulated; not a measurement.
{"material": "HfO2 with Zr on 50% of the cation sites, with the dopants filling adjacent cation planes in turn, normal to the polar phase's b axis, stress-free", "series": ["HfO2 with n Zr on cation sites, in a cell of 32 formula units, with the dopants filling adjacent cation planes in turn, normal to the polar phase's b axis, stress-free: the number n changes", "HfO2 with 16 Zr on cation sites, in a cell of 32 formula units, stress-free: the dopants' arrangement changes"], "method": "Plane-wave PAW DFT in our DFT code, with static nuclei, in a neutral periodic cell of 32 formula units, Hf16Zr16O64. Structures were searched with the learned potential PET-MAD, which also proposed the steps, and relaxed on r²SCAN+rVV10's forces at the k-point (¼, ¼, ¼). Values in r²SCAN, PBEsol and LDA are each relaxed again in that functional, on its own lattice, and HSE06's are single points on the r²SCAN+rVV10 structures. Energies, gaps and charges are taken on four k-points that include Γ, after a search for lower electronic states, which also tries spin in the main method, and in the others if the gap is narrow. A gap is between the last filled and the first empty level there, a defect's included. The smooth cutoff is centred at 570 eV, or 510 eV in HSE06. The cell's edges are free and its angles held, but for the monoclinic phase's own. The polar phase's long axis is a, its polar and spacer layers alternate along b, and its polar axis is c. Space groups are those of the pure oxides. Each phase was tested for a plateau by relaxing its atoms further, towards 0.001 eV/Å, and then its cell if they moved, and any fall of over 0.5 meV per formula unit was kept. Coordinations are Hoppe's effective ones, with their weighted bond lengths. The search for the tetragonal phase leans against forms in which Hf and Zr lose their eighth bond, and of two searches for a sevenfold phase, one that keeps it whole is preferred to one that half collapses. Two cells' levels are lined up by the mean electrostatic potential at their O atoms. There is no vibrational, surface or interface energy.", "known_errors": ["The checks against measurements give mean differences, for r²SCAN+rVV10 unless another method is named. Our marks were set beforehand. A value's is in brackets, and changes between compositions or stresses have to be within 50% of their size, with 80% going the right way.", "The polar phase's lattice constants, against measured ones of HfO2 with Ce, Y or Zr and of ZrO2: 0.6% off on 16 values (mark 1%). This met our marks.", "The HSE06 gap, against a film of Hf0.5Zr0.5O2: 6% too high on 1 value (mark 10%). This met our marks.", "The tetragonal phase's energy over the monoclinic's at 0 K, against the heats of that change in hot HfO2 and ZrO2: 28% too high on 2 values (mark 30%); the change is 98% off. This missed our marks.", "Whether the dopants with which one lab found a high remanent polarisation (Y, La, Sr, Ba, Nd, Sm and Er) favour polar over monoclinic HfO2, at 6.25%, more than those with a low one (Al, Ga, In, Mg, Co and Ni): 42 of 42 pairs go the right way. This met our marks. The order within either group wasn't tested.", "Which way HfO2's phases move with more Y, Sr, Ba, Mg or Ce, against experiment: 5 of 6 go the right way. This met our marks. The wrong one is Mg's.", "Other dopants weren't checked, nor the effects of vacancies or strain.", "VASP's r²SCAN+rVV10 differs by 6% on 23 energies (of 36 meV per formula unit on average).", "In undoped crystals, on 33 energies (of 47 meV per formula unit on average), the differences from the RPA are 6% for r²SCAN+rVV10, 33% for r²SCAN, 13% for PBEsol, 35% for LDA and 50% for HSE06.", "A doped cell's stress-free phases are searched twice, the second time harder. So a lower form may remain.", "Another quasi-random arrangement of the dopants changed 84 energies between phases by 24% on average, and 28 meV per formula unit at most."], "doubts": ["Some of these results are doubtful; see the notes after them."], "energy_over_the_polar_phase_meV_per_formula_unit": {"monoclinic (P2₁/c)": {"r²SCAN+rVV10": -38.4, "r²SCAN": -55.3, "PBEsol": -56.2, "LDA": -43.8, "HSE06": -65.6, "methods_agree_on_the_sign": "yes"}, "antipolar orthorhombic (Pbca)": {"r²SCAN+rVV10": -16.6, "r²SCAN": -12.8, "PBEsol": -13.8, "LDA": -15.7, "HSE06": -10.4, "methods_agree_on_the_sign": "yes"}, "tetragonal (P4₂/nmc)": {"r²SCAN+rVV10": 54.4, "r²SCAN": 56.9, "PBEsol": 50.9, "LDA": 39.6, "HSE06": 54.3, "methods_agree_on_the_sign": "yes"}, "non-polar orthorhombic (Pbcn)": {"r²SCAN+rVV10": 87.7, "r²SCAN": 46.0, "PBEsol": 85.1, "HSE06": 19.6, "methods_agree_on_the_sign": "yes among these, but there is no value in LDA"}}, "lowest_of_these": {"r²SCAN+rVV10": "monoclinic", "r²SCAN": "monoclinic", "PBEsol": "monoclinic", "LDA": "monoclinic", "HSE06": "monoclinic"}, "changes": {"from": "HfO2 with Zr on 50% of the cation sites, stress-free", "the polar phase's own energy, in meV per formula unit": {"r²SCAN+rVV10": -0.6, "r²SCAN": -0.5, "PBEsol": -0.4, "LDA": -0.5, "HSE06": -0.1, "methods_agree_on_the_sign": "too close to tell"}, "the monoclinic (P2₁/c) phase's energy over the polar phase's, in meV per formula unit": {"r²SCAN+rVV10": 0.5, "r²SCAN": 0.5, "PBEsol": 0.3, "LDA": 0.4, "HSE06": 0.0, "methods_agree_on_the_sign": "too close to tell"}, "the antipolar orthorhombic (Pbca) phase's energy over the polar phase's, in meV per formula unit": {"r²SCAN+rVV10": 0.2, "r²SCAN": 0.2, "PBEsol": 0.1, "LDA": 0.2, "HSE06": 0.1, "methods_agree_on_the_sign": "too close to tell"}, "the tetragonal (P4₂/nmc) phase's energy over the polar phase's, in meV per formula unit": {"r²SCAN+rVV10": 0.6, "r²SCAN": 0.6, "PBEsol": 0.5, "LDA": 0.5, "HSE06": 0.2, "methods_agree_on_the_sign": "too close to tell"}, "the non-polar orthorhombic (Pbcn) phase's energy over the polar phase's, in meV per formula unit": {"r²SCAN+rVV10": -1.3, "r²SCAN": -1.0, "PBEsol": -0.8, "HSE06": 0.1, "methods_agree_on_the_sign": "too close to tell among these, but there is no value in LDA"}, "the polar phase's gap, in eV": {"r²SCAN+rVV10": 0.08, "r²SCAN": 0.09, "PBEsol": 0.07, "LDA": 0.05, "HSE06": 0.08, "methods_agree_on_the_sign": "yes"}, "the polar phase's last filled and first empty levels, in eV": {"HSE06": [0.0, 0.07]}}, "phases": {"polar orthorhombic (Pca2₁)": {"search": "PET-MAD relaxed 3 starts, of which 3 kept this phase, and r²SCAN+rVV10 refined 2.", "r²SCAN+rVV10": {"a_b_c_A": [5.25, 5.04, 5.063], "volume_per_cation_site_A3": 33.49, "by_element": {"Zr": {"coordination": 6.8, "bond_A": 2.146, "bader_charge_e": 2.69}, "Hf": {"coordination": 6.8, "bond_A": 2.132, "bader_charge_e": 2.73}, "O": {"coordination": 3.4, "bond_A": 2.138, "bader_charge_e": -1.36}}, "mean_anion_shifts_from_fluorite_A": {"tetragonal_along_a": 0.354, "polar_along_c": 0.287, "antipolar_along_c": 0.283}, "rms_shift_from_the_pure_phase_A": 0.03}, "r²SCAN": {"a_b_c_A": [5.266, 5.051, 5.078]}, "PBEsol": {"a_b_c_A": [5.242, 5.035, 5.056]}, "LDA": {"a_b_c_A": [5.197, 4.997, 5.014]}, "gap_eV": {"r²SCAN+rVV10": 4.66, "r²SCAN": 4.66, "PBEsol": 4.1, "LDA": 4.11, "HSE06": 5.8}}, "monoclinic (P2₁/c)": {"search": "PET-MAD relaxed 3 starts, of which 3 kept this phase, and r²SCAN+rVV10 refined 2.", "r²SCAN+rVV10": {"a_b_c_A": [5.275, 5.11, 5.208], "angles_deg": [90.0, 90.0, 99.2], "volume_per_cation_site_A3": 34.64, "by_element": {"Zr": {"coordination": 6.7, "bond_A": 2.14, "bader_charge_e": 2.69}, "Hf": {"coordination": 6.7, "bond_A": 2.128, "bader_charge_e": 2.72}, "O": {"coordination": 3.4, "bond_A": 2.135, "bader_charge_e": -1.35}}}, "r²SCAN": {"a_b_c_A": [5.312, 5.133, 5.203], "angles_deg": [90.0, 90.0, 99.4]}, "PBEsol": {"a_b_c_A": [5.283, 5.112, 5.193], "angles_deg": [90.0, 90.0, 99.6]}, "LDA": {"a_b_c_A": [5.228, 5.067, 5.161], "angles_deg": [90.0, 90.0, 99.5]}, "gap_eV": {"r²SCAN+rVV10": 4.34, "r²SCAN": 4.33, "PBEsol": 3.75, "LDA": 3.75, "HSE06": 5.43}, "last_filled_and_first_empty_levels'_shifts_from_the_polar_phase_eV": {"HSE06": [0.02, -0.34]}}, "antipolar orthorhombic (Pbca)": {"search": "PET-MAD relaxed 3 starts, of which 3 kept this phase, and r²SCAN+rVV10 refined 2.", "r²SCAN+rVV10": {"a_b_c_A": [5.239, 5.013, 5.065], "volume_per_cation_site_A3": 33.25, "by_element": {"Zr": {"coordination": 6.9, "bond_A": 2.148, "bader_charge_e": 2.69}, "Hf": {"coordination": 6.9, "bond_A": 2.135, "bader_charge_e": 2.73}, "O": {"coordination": 3.5, "bond_A": 2.14, "bader_charge_e": -1.36}}}, "r²SCAN": {"a_b_c_A": [5.249, 5.026, 5.08]}, "PBEsol": {"a_b_c_A": [5.233, 5.007, 5.058]}, "LDA": {"a_b_c_A": [5.193, 4.968, 5.016]}, "gap_eV": {"r²SCAN+rVV10": 4.56, "r²SCAN": 4.53, "PBEsol": 3.99, "LDA": 4.02, "HSE06": 5.7}, "last_filled_and_first_empty_levels'_shifts_from_the_polar_phase_eV": {"HSE06": [-0.13, -0.22]}}, "tetragonal (P4₂/nmc)": {"search": "PET-MAD relaxed 3 starts, of which 3 kept this phase, and r²SCAN+rVV10 refined 2.", "r²SCAN+rVV10": {"a_b_c_A": [5.188, 5.064, 5.064], "volume_per_cation_site_A3": 33.26, "by_element": {"Zr": {"coordination": 6.7, "bond_A": 2.155, "bader_charge_e": 2.7}, "Hf": {"coordination": 6.6, "bond_A": 2.14, "bader_charge_e": 2.74}, "O": {"coordination": 3.3, "bond_A": 2.148, "bader_charge_e": -1.36}}, "rms_shift_from_the_pure_phase_A": 0.01, "share_of_Hf_and_Zr_with_eight_bonds_of_those_that_vacancies_allow": 1}, "r²SCAN": {"a_b_c_A": [5.213, 5.075, 5.075]}, "PBEsol": {"a_b_c_A": [5.173, 5.057, 5.057]}, "LDA": {"a_b_c_A": [5.107, 5.017, 5.017]}, "gap_eV": {"r²SCAN+rVV10": 4.82, "r²SCAN": 4.83, "PBEsol": 4.23, "LDA": 4.15, "HSE06": 5.94}, "last_filled_and_first_empty_levels'_shifts_from_the_polar_phase_eV": {"HSE06": [-0.2, -0.05]}}, "non-polar orthorhombic (Pbcn)": {"search": "PET-MAD relaxed 3 starts, of which 3 kept this phase, and r²SCAN+rVV10 refined 2.", "r²SCAN+rVV10": {"a_b_c_A": [5.691, 4.952, 5.204], "volume_per_cation_site_A3": 36.67, "by_element": {"Zr": {"coordination": 5.8, "bond_A": 2.098, "bader_charge_e": 2.71}, "Hf": {"coordination": 5.8, "bond_A": 2.08, "bader_charge_e": 2.74}, "O": {"coordination": 2.9, "bond_A": 2.088, "bader_charge_e": -1.36}}}, "r²SCAN": {"a_b_c_A": [5.732, 4.946, 5.228]}, "PBEsol": {"a_b_c_A": [5.696, 4.945, 5.199]}, "gap_eV": {"r²SCAN+rVV10": 5.19, "r²SCAN": 5.14, "PBEsol": 4.61, "HSE06": 6.33}, "last_filled_and_first_empty_levels'_shifts_from_the_polar_phase_eV": {"HSE06": [-0.42, 0.11]}}}, "r²SCAN+rVV10_structure_of_the_polar_phase": {"cell_A": [[10.499, 0.0, 0.0], [0.0, 10.081, 0.0], [0.0, 0.0, 10.126]], "fractional_positions": {"Zr": "0.0153 0.0076 0.0007; 0.0153 0.0076 0.5007; 0.9847 0.2424 0.2506; 0.9847 0.2424 0.7507; 0.2347 0.0075 0.2507; 0.2347 0.0075 0.7507; 0.2653 0.2425 0.0007; 0.2653 0.2425 0.5007; 0.5153 0.0076 0.0007; 0.5153 0.0076 0.5007; 0.4847 0.2424 0.2507; 0.4847 0.2424 0.7507; 0.7347 0.0075 0.2507; 0.7347 0.0075 0.7507; 0.7653 0.2425 0.0007; 0.7653 0.2425 0.5007", "Hf": "0.0163 0.5097 0.9993; 0.0163 0.5097 0.4993; 0.9837 0.7403 0.2493; 0.9837 0.7403 0.7493; 0.2336 0.5097 0.2493; 0.2336 0.5097 0.7493; 0.2664 0.7403 0.9993; 0.2664 0.7403 0.4993; 0.5163 0.5097 0.9993; 0.5163 0.5097 0.4993; 0.4837 0.7403 0.2493; 0.4837 0.7403 0.7493; 0.7336 0.5097 0.2493; 0.7336 0.5097 0.7493; 0.7664 0.7403 0.9993; 0.7664 0.7403 0.4993", "O": "0.1338 0.1439 0.1266; 0.1162 0.1439 0.3766; 0.1338 0.1439 0.6266; 0.1162 0.1439 0.8766; 0.0665 0.4119 0.1794; 0.1834 0.4119 0.4294; 0.0665 0.4119 0.6794; 0.1834 0.4119 0.9294; 0.1331 0.6453 0.1242; 0.1169 0.6453 0.3742; 0.1331 0.6453 0.6242; 0.1169 0.6453 0.8742; 0.0656 0.9093 0.1830; 0.1843 0.9093 0.4330; 0.0656 0.9093 0.6830; 0.1844 0.9093 0.9330; 0.3838 0.1061 0.1266; 0.3662 0.1061 0.3766; 0.3838 0.1061 0.6266; 0.3662 0.1061 0.8766; 0.3156 0.3407 0.1831; 0.4344 0.3407 0.4330; 0.3156 0.3407 0.6831; 0.4344 0.3407 0.9330; 0.3831 0.6047 0.1242; 0.3669 0.6047 0.3741; 0.3831 0.6047 0.6242; 0.3669 0.6047 0.8742; 0.3166 0.8381 0.1795; 0.4334 0.8381 0.4294; 0.3166 0.8381 0.6795; 0.4334 0.8381 0.9294; 0.6338 0.1439 0.1266; 0.6162 0.1439 0.3766; 0.6338 0.1439 0.6266; 0.6162 0.1439 0.8766; 0.5665 0.4119 0.1794; 0.6834 0.4119 0.4294; 0.5665 0.4119 0.6794; 0.6834 0.4119 0.9294; 0.6331 0.6453 0.1242; 0.6169 0.6453 0.3742; 0.6331 0.6453 0.6242; 0.6169 0.6453 0.8742; 0.5656 0.9093 0.1830; 0.6844 0.9093 0.4330; 0.5656 0.9093 0.6830; 0.6843 0.9093 0.9330; 0.8838 0.1061 0.1266; 0.8662 0.1061 0.3766; 0.8838 0.1061 0.6266; 0.8662 0.1061 0.8766; 0.8156 0.3407 0.1831; 0.9344 0.3407 0.4330; 0.8156 0.3407 0.6831; 0.9344 0.3407 0.9330; 0.8831 0.6047 0.1242; 0.8669 0.6047 0.3742; 0.8831 0.6047 0.6242; 0.8669 0.6047 0.8741; 0.8166 0.8381 0.1795; 0.9334 0.8381 0.4294; 0.8166 0.8381 0.6795; 0.9334 0.8381 0.9294"}}, "notes_on_the_results": {"doubts": ["In LDA, the Pbcn phase relaxed to a structure nearer to the tetragonal phase. It ended 0.03 Å rms from the pure tetragonal phase, with 0 atoms over 0.7 Å from its sites, and 3% of the way to the polar phase."]}, "run_times": ["one phase's search with PET-MAD, and its r²SCAN+rVV10 relaxations in our DFT code, 10 runs (96 atoms): 57 to 411 s each on 8 vCPUs (AMD EPYC, Intel Xeon).", "tighter r²SCAN+rVV10 relaxations of the phases in our DFT code, 5 runs (96 atoms): 64 to 119 s each on 8 vCPUs (Intel Xeon).", "r²SCAN+rVV10 single points in our DFT code, with a search for lower electronic states and Bader charges (96 atoms): 2,243 s on 8 vCPUs (Intel Xeon).", "the phases, bands and saddle relaxed again in r²SCAN, in our DFT code, with steps from PET-MAD (96 atoms): 3,208 s on 8 vCPUs (Intel Xeon).", "tighter r²SCAN relaxations of the phases in our DFT code (96 atoms): 596 s on 8 vCPUs (Intel Xeon).", "r²SCAN single points in our DFT code, with a search for lower electronic states (96 atoms): 3,458 s on 8 vCPUs (Intel Xeon).", "the phases, bands and saddle relaxed again in PBEsol, in our DFT code, with steps from PET-MAD (96 atoms): 1,864 s on 8 vCPUs (Intel Xeon).", "tighter PBEsol relaxations of the phases in our DFT code (96 atoms): 246 s on 8 vCPUs (AMD EPYC).", "PBEsol single points in our DFT code, with a search for lower electronic states (96 atoms): 141 s on 8 vCPUs (AMD EPYC).", "the phases, bands and saddle relaxed again in LDA, in our DFT code, with steps from PET-MAD (96 atoms): 1,909 s on 8 vCPUs (AMD EPYC).", "tighter LDA relaxations of the phases in our DFT code (96 atoms): 147 s on 8 vCPUs (Intel Xeon).", "LDA single points in our DFT code, with a search for lower electronic states (96 atoms): 832 s on 8 vCPUs (Intel Xeon).", "HSE06 single points in our DFT code, with a search for lower electronic states (96 atoms): 6,905 s on 16 vCPUs (Intel Xeon).", "r²SCAN+rVV10 single points in our DFT code, with a search for lower electronic states (96 atoms): 490 s on 8 vCPUs (Intel Xeon).", "HSE06 single points in our DFT code, with a search for lower electronic states (96 atoms): 77 s on one H100."]}